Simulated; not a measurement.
{"formula": "CrCo2Ir", "space_group": "Ama2", "property": "plasma frequency and Fermi velocity", "method": {"name": "r²SCAN", "program": "The DFT code and BoltzTraP2 26.3.1", "known_error": "In our tests on 28 metals, its plasma frequencies missed the measured ones by 13% in the median and were mostly too high, most of all in the magnets Fe and FeSn, at 1.7 and 2.6 times the measured."}, "notes": ["BoltzTraP2 interpolated the bands from 888 irreducible k-points. The sums over the Fermi surface are at 300 K, without spin–orbit coupling. The plasma frequency is Drude's, unscreened. All electrons are taken to have one mean free path λ, which isn't calculated. Correlations that make electrons heavier are left out.", "These are the figures of the magnetic order that is given, and can change much with that order.", "The remaining notes are on the crystal's structure and ground state.", "r²SCAN puts the magnetic metals Cr, Fe and Co too low in energy beside many of their compounds, so one that has been made can seem unstable, most of all where that element is among its competing phases.", "r²SCAN can give a metal moments that are too large, or that the real one lacks, and can choose the wrong order."], "values": {"plasma_frequency_eV": 3.45, "rms_fermi_velocity_1e5_m_per_s": 2.96, "resistivity_times_mean_free_path_1e-16_ohm_m2": 14.1, "lowest_plasma_frequency_eV": 3.43, "highest_plasma_frequency_eV": 3.46, "resistivity_times_mean_free_path_along_best_axis_1e-16_ohm_m2": 13.0, "resistivity_times_mean_free_path_along_worst_axis_1e-16_ohm_m2": 14.9, "spin_polarisation_of_current_percent": -31}, "structure": {"cell": {"a": 4.2, "b": 8.987, "c": 5.193}, "sites": [["Cr", "4b", 0.25, 0.1665, 0], ["Co", "4b", 0.25, 0.1616, 0.4921], ["Co", "4b", 0.25, 0.4194, 0.7549], ["Ir", "4b", 0.25, 0.4114, 0.2457]], "relaxed_in": "r²SCAN", "starting_structure": "a calculated one from the Open Quantum Materials Database"}, "ground_state": {"method": "r²SCAN", "program": "dft", "energy_above_hull_meV_per_atom": 103, "magnetic_order": "ferrimagnetic"}, "notes_on_the_results": {"notes": ["The plasma frequency is 3.46 eV along b, 3.44 along c and 3.43 along a, with a root mean square of 3.45.", "The resistivity times λ is 13.0 × 10⁻¹⁶ Ω m² along a, 14.7 along b and 14.9 along c, with a harmonic mean of 14.1.", "The mean plasma frequency is 2.03 eV for the majority spin and 2.78 eV for the minority spin, which add in squares. In these sums the two spins have 0.20 and 0.44 states per eV and atom, with root-mean-square velocities of 3.12 and 2.88 × 10⁵ m/s. With one relaxation time, the current's spin polarisation is 31%, in favour of the minority spin."]}, "run_times": {"this_property": ["r²SCAN single point with band energies, 6 runs (8 atoms, 864 k-points, spin-polarised): from 18 s (bands at 135 k-points) to 76 s (bands at 320 k-points) on 16 vCPUs, summing to 4.0 min.", "BoltzTraP2, band interpolation and Boltzmann transport, 3 runs (8 atoms): from 7 s (16 bands, 135 irreducible k-points) to 11 s (16 bands, 888 irreducible k-points) on 4 vCPUs (Intel Xeon), summing to 26 s.", "Together these used 65 vCPU-minutes."]}}